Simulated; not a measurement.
{"formula": "PrBi2O4Cl", "space_group": "P4/mmm", "property": "band gap under pressure", "method": {"name": "r²SCAN, from cells of slightly less and more volume with the shape and atoms relaxed, at 0 K", "program": "our DFT code", "known_error": "In our tests of r²SCAN on nine mostly stiff crystals without moments, the gap's dE/d ln V was on average 1.0 eV from the measured one and its dE/dP 7 meV per GPa, though a soft crystal's error per GPa can be many times that; none of those tests used our PAW files with 4f in the core."}, "notes": ["With 4f held in the core, the band edges are those of the other electrons, and the real crystal may have a 4f level between them.", "The slopes leave out spin–orbit coupling, which can change them.", "The remaining notes are on the crystal's structure and ground state.", "Pr is calculated as trivalent, with its 4f electrons held in the core, so their moment and levels are left out. Its PAW file is pslibrary's, regenerated with an added f projector that was set by agreement with VASP.", "Pr's filled 4f level can really lie above the anions' bands, and narrow the gap greatly.", "The gap in r²SCAN is typically 20 to 30% too narrow, by our tests.", "With spin–orbit coupling a gap in r²SCAN is usually too narrow, so it needn't be nearer the real one than the gap without.", "The ground state's values with spin–orbit coupling are our DFT code's without it, plus the changes that VASP finds in r²SCAN, since our DFT code can't add it with our PAW files that hold 4f electrons in the core."], "caution": "The crystal's structure or ground state is in some doubt; see the notes after the results.", "structure": {"cell": {"a": 3.94, "c": 9.119}, "sites": [["Pr", "1a", 0, 0, 0], ["Bi", "2h", 0.5, 0.5, 0.282], ["O", "4i", 0, 0.5, 0.1642], ["Cl", "1b", 0, 0, 0.5]], "relaxed_in": "r²SCAN", "starting_structure": "a measured one from the Crystallography Open Database"}, "values": {"gap_slope_with_pressure_meV_per_GPa": -23.3, "gap_slope_with_log_volume_eV": 1.53, "least_direct_gap_slope_with_log_volume_eV": 2.63, "hydrostatic_bulk_modulus_GPa": 65.5}, "ground_state": {"method": "r²SCAN", "program": "our DFT code", "energy_above_hull_meV_per_atom": 0, "band_gap_eV": 1.7, "band_gap_with_spin_orbit_eV": 1.56, "magnetic_order_without_4f_moments": "none"}, "notes_on_the_results": {"notes": ["With 2% less and more volume (steps of 0.02 in ln V), and the shape and atoms relaxed, the pressure changes by +1.39 and −1.23 GPa, which is a bulk modulus of 65.5 GPa. Each 1% of volume changes a by 0.19% and c by 0.63%.", "The r²SCAN gap changes by −28 meV when squeezed and by +33 meV when stretched, so dE/d ln V is 1.53 eV and dE/dP is −23.3 meV per GPa.", "The least direct gap changes by −53 meV when squeezed and by +52 meV when stretched, so its dE/d ln V is 2.63 eV and its dE/dP is −40.2 meV per GPa.", "The remaining notes are on the crystal's structure and ground state.", "The ground state's band edges weren't searched for again with spin–orbit coupling, so its gap with that may be too wide."]}, "run_times": {"this_property": ["Our DFT code, r²SCAN relaxation in a fixed cell, 5 runs (8 atoms, 256 k-points): from 11 s (1 step) to 32 s (4 steps) on 4 vCPUs (AMD EPYC), summing to 99 s.", "Our DFT code, r²SCAN single point with band energies, 3 runs (8 atoms, 64 k-points, bands at 24 k-points): 7 to 8 s each on 4 vCPUs (AMD EPYC), summing to 23 s.", "Together these used 8.1 vCPU-minutes."]}}